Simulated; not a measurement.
{"formula": "Eu5(BO3)3F", "space_group": "Pnma", "property": "Bader charges", "method": {"name": "r²SCAN, with Bader's analysis of the density", "program": "our DFT code", "known_error": "In our tests on over 100 crystals, our DFT code's and VASP's mean charges of an element differed by 0.01 e in the median, and by about 0.3 e at most, in perchlorates, where our DFT code's match a calculation with all the electrons."}, "notes": ["A Bader charge is not an oxidation state: in a salt it's usually smaller, and in an alloy it also counts how the atoms share the space.", "Our own script averages the atoms' charges, and gives any maximum of the density on a bond between two like atoms of a non-metal or metalloid to those atoms.", "The remaining notes are on the crystal's structure and ground state.", "r²SCAN can make the volume of a compound of divalent Eu 5% too small.", "r²SCAN puts europium's filled 4f states too high, so the real gap may be much wider than r²SCAN's.", "r²SCAN can choose the wrong magnetic order, or give one to a crystal that really has none."], "caution": "The crystal's structure or ground state is in some doubt; see the notes after the results.", "structure": {"cell": {"a": 7.169, "b": 14.008, "c": 9.789}, "sites": [["Eu", "4c", 0.2153, 0.25, 0.0203], ["Eu", "8d", 0.028, 0.6125, 0.2537], ["Eu", "8d", 0.2526, 0.12, 0.3734], ["B", "4c", 0.2198, 0.25, 0.6113], ["B", "8d", 0.1996, 0.0387, 0.0605], ["O", "4c", 0.0566, 0.25, 0.5381], ["O", "4c", 0.2176, 0.25, 0.7532], ["O", "4c", 0.3881, 0.25, 0.5445], ["O", "8d", 0.094, 0.0919, 0.1509], ["O", "8d", 0.22, 0.0456, 0.6034], ["O", "8d", 0.2208, 0.0677, 0.9261], ["F", "4c", 0.3783, 0.25, 0.2358]], "relaxed_in": "r²SCAN", "starting_structure": "a calculated one from the Materials Project"}, "values": {"mean_charges_e": {"Eu": 1.62, "B": 2.38, "O": -1.6, "F": -0.85}, "mean_basin_volumes_Å3": {"Eu": 18.3, "B": 1.7, "O": 14.9, "F": 14.8}}, "ground_state": {"method": "r²SCAN", "program": "our DFT code", "energy_above_hull_meV_per_atom": 16, "magnetic_order": "ferromagnetic"}, "notes_on_the_results": {"notes": ["The remaining notes are on the crystal's structure and ground state.", "Going by its formulas, the lowest mixture of competing phases holds more trivalent Eu than the crystal does. r²SCAN binds that ion too weakly, and so puts the crystal too low against that mixture."]}, "run_times": {"this_property": ["Our DFT code, r²SCAN single point with Bader charges (72 atoms, 54 k-points, spin-polarised): 4.0 min on 16 vCPUs (AMD EPYC)."]}}